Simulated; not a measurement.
{"formula": "LiB2N2H11", "space_group": "P2_1/c", "property": "phonon spectrum", "method": {"name": "harmonic phonons by finite displacements in r²SCAN+rVV10", "program": "The DFT code for the forces and phonopy 4.13 for the interpolation, with our own scripts for the force constants and sums", "known_error": "In our tests of r²SCAN on insulators without moments, the highest optical frequency at Γ, without any longitudinal shift, was typically 1.3% from the measured one (91 crystals) and the entropy at 298 K 1.2% (62), with nine in ten within about 6 and 4%, but one soft polar mode was 30% too low."}, "notes": ["The force constants are from frozen waves at 8 distinct wavevectors, on a superlattice that is at least 10 Å across.", "The LO–TO splitting is from Born charges and ε∞ found by perturbation theory with r²SCAN.", "The sums over the modes are given whether or not the crystal survives to each temperature, and leave out anharmonicity and thermal expansion.", "An instability between the calculated wavevectors could be missed, as could a weak one to a uniform strain.", "The Debye temperature is that of a Debye spectrum with the same mean frequency, and can lie far from the usual one, which rests on the sound waves.", "The dispersion's lines are in the reciprocal axes of the conventional cell, and run from Γ up to the wave that doubles the primitive cell. A point with * is interpolated, which is least sure for the lowest branches, and can make a real mode imaginary. At ζ = 0 the longitudinal modes have their shift for that direction. Only the lowest and the highest modes are listed, and … stands for the rest.", "Wavevectors q are in the reciprocal axes of the conventional cell.", "The remaining notes are on the crystal's structure and ground state.", "The gap in r²SCAN+rVV10 is typically 20 to 30% too narrow, by our tests."], "caution": "Some of these results are doubtful; see the notes after them.", "values": {"has_imaginary_modes": null, "highest_frequency_cm-1": 3511, "optical_frequencies_at_gamma_cm-1": [40, 46, 52, 77, 87, 87, 104, 110, 111, 113, 129, 131, 144, 145, 153, 154, 162, 166, 178, 179, 182, 183, 190, 193, 196, 211, 213, 220, 220, 229, 231, 241, 249, 252, 254, 255, 262, 267, 278, 278, 280, 299, 302, 302, 309, 325, 333, 358, 359, 366, 371, 374, 381, 451, 459, 463, 469, 482, 483, 487, 492, 525, 525, 540, 541, 728, 730, 732, 734, 740, 740, 745, 747, 813, 821, 829, 829, 829, 829, 847, 857, 880, 889, 894, 908, 934, 934, 936, 939, 1051, 1059, 1061, 1068, 1083, 1086, 1089, 1092, 1092, 1096, 1096, 1103, 1156, 1158, 1160, 1160, 1164, 1168, 1171, 1173, 1199, 1199, 1200, 1201, 1205, 1208, 1209, 1209, 1249, 1250, 1251, 1252, 1274, 1281, 1281, 1281, 1305, 1305, 1310, 1311, 1403, 1409, 1412, 1419, 1596, 1601, 1603, 1604, 1629, 1630, 1636, 1638, 1654, 1655, 1659, 1659, 2245, 2246, 2249, 2252, 2259, 2262, 2263, 2264, 2313, 2315, 2320, 2331, 2397, 2398, 2398, 2399, 2432, 2432, 2439, 2439, 2448, 2458, 2459, 2460, 3360, 3361, 3365, 3366, 3421, 3422, 3422, 3427, 3449, 3449, 3449, 3450, 3473, 3473, 3474, 3474, 3510, 3510, 3511, 3511], "frequencies_at_zone_boundary_cm-1": {"q = (0, 1/2, 0)": [24, 24, 30, 30, 57, 57, 68, 68, 96, 96, 110, 110, 122, 122, 141, 141, 148, 148, 154, 154, 175, 175, 181, 181, 188, 188, 194, 194, 214, 214, 215, 215, 240, 240, 242, 242, 253, 253, 262, 262, 270, 270, 287, 287, 300, 300, 312, 312, 329, 329, 361, 361, 372, 372, 381, 381, 454, 454, 467, 467, 484, 484, 490, 490, 525, 525, 541, 541, 729, 729, 733, 733, 740, 740, 746, 746, 816, 816, 829, 829, 829, 829, 853, 853, 884, 884, 902, 902, 934, 934, 938, 938, 1054, 1054, 1066, 1066, 1084, 1084, 1091, 1091, 1095, 1095, 1101, 1101, 1156, 1156, 1160, 1160, 1166, 1166, 1172, 1172, 1200, 1200, 1201, 1201, 1207, 1207, 1209, 1209, 1250, 1250, 1252, 1252, 1280, 1280, 1281, 1281, 1305, 1305, 1310, 1310, 1405, 1405, 1417, 1417, 1601, 1601, 1604, 1604, 1630, 1630, 1637, 1637, 1654, 1654, 1659, 1659, 2246, 2246, 2252, 2252, 2261, 2261, 2265, 2265, 2314, 2314, 2331, 2331, 2398, 2398, 2399, 2399, 2432, 2432, 2439, 2439, 2458, 2458, 2460, 2460, 3361, 3361, 3366, 3366, 3422, 3422, 3428, 3428, 3449, 3449, 3450, 3450, 3473, 3473, 3475, 3475, 3510, 3510, 3511, 3511], "q = (1/2, 0, 0)": [52, 53, 71, 73, 74, 76, 94, 97, 109, 120, 120, 123, 125, 133, 140, 142, 143, 144, 150, 152, 156, 157, 163, 165, 171, 181, 195, 196, 209, 214, 220, 224, 227, 234, 244, 248, 250, 253, 253, 255, 275, 278, 290, 292, 306, 308, 314, 327, 332, 332, 356, 359, 369, 373, 374, 375, 452, 465, 466, 476, 482, 485, 487, 491, 525, 526, 542, 542, 729, 730, 733, 734, 740, 740, 745, 747, 816, 824, 829, 829, 829, 831, 847, 857, 880, 889, 894, 908, 934, 935, 936, 940, 1056, 1063, 1064, 1069, 1081, 1082, 1089, 1092, 1093, 1094, 1096, 1102, 1156, 1157, 1160, 1161, 1165, 1170, 1173, 1174, 1201, 1202, 1202, 1203, 1206, 1207, 1208, 1209, 1249, 1250, 1251, 1252, 1273, 1277, 1279, 1281, 1306, 1306, 1311, 1312, 1403, 1409, 1412, 1420, 1598, 1599, 1602, 1604, 1625, 1626, 1629, 1632, 1654, 1655, 1659, 1659, 2247, 2249, 2252, 2253, 2260, 2263, 2263, 2267, 2313, 2315, 2323, 2334, 2397, 2398, 2400, 2401, 2432, 2433, 2444, 2444, 2449, 2457, 2460, 2465, 3362, 3363, 3366, 3366, 3422, 3423, 3423, 3428, 3448, 3449, 3450, 3450, 3472, 3473, 3478, 3479, 3510, 3510, 3511, 3511], "q = (1/2, 1/2, 0)": [54, 54, 63, 63, 87, 87, 91, 91, 113, 113, 126, 126, 134, 134, 135, 135, 142, 142, 149, 149, 158, 158, 165, 165, 176, 176, 195, 195, 215, 215, 218, 218, 231, 231, 246, 246, 251, 251, 256, 256, 275, 275, 292, 292, 307, 307, 321, 321, 333, 333, 358, 358, 370, 370, 375, 375, 456, 456, 474, 474, 483, 483, 489, 489, 525, 525, 542, 542, 730, 730, 734, 734, 740, 740, 746, 746, 819, 819, 829, 829, 830, 830, 853, 853, 884, 884, 902, 902, 934, 934, 938, 938, 1058, 1058, 1068, 1068, 1081, 1081, 1090, 1090, 1093, 1093, 1100, 1100, 1156, 1156, 1160, 1160, 1167, 1167, 1174, 1174, 1202, 1202, 1202, 1202, 1207, 1207, 1209, 1209, 1250, 1250, 1252, 1252, 1275, 1275, 1280, 1280, 1306, 1306, 1312, 1312, 1405, 1405, 1418, 1418, 1599, 1599, 1603, 1603, 1625, 1625, 1631, 1631, 1655, 1655, 1659, 1659, 2248, 2248, 2254, 2254, 2262, 2262, 2265, 2265, 2314, 2314, 2328, 2328, 2398, 2398, 2400, 2400, 2432, 2432, 2443, 2443, 2454, 2454, 2462, 2462, 3362, 3362, 3366, 3366, 3422, 3422, 3426, 3426, 3448, 3448, 3450, 3450, 3473, 3473, 3479, 3479, 3510, 3510, 3511, 3511], "q = (0, 0, 1/2)": [86, 86, 104, 104, 108, 108, 115, 115, 124, 124, 131, 131, 135, 135, 141, 141, 144, 144, 150, 150, 172, 172, 187, 187, 191, 191, 205, 205, 206, 206, 217, 217, 222, 222, 237, 237, 257, 257, 258, 258, 267, 267, 278, 278, 287, 287, 301, 301, 318, 318, 361, 361, 372, 372, 373, 373, 463, 463, 470, 470, 478, 478, 494, 494, 525, 525, 553, 553, 730, 730, 730, 730, 742, 742, 743, 743, 821, 821, 822, 822, 833, 833, 837, 837, 889, 889, 907, 907, 938, 938, 941, 941, 1063, 1063, 1066, 1066, 1089, 1089, 1090, 1090, 1096, 1096, 1102, 1102, 1162, 1162, 1166, 1166, 1170, 1170, 1173, 1173, 1203, 1203, 1206, 1206, 1207, 1207, 1209, 1209, 1250, 1250, 1251, 1251, 1276, 1276, 1277, 1277, 1304, 1304, 1316, 1316, 1409, 1409, 1413, 1413, 1600, 1600, 1601, 1601, 1629, 1629, 1631, 1631, 1655, 1655, 1658, 1658, 2244, 2244, 2246, 2246, 2271, 2271, 2274, 2274, 2314, 2314, 2319, 2319, 2398, 2398, 2399, 2399, 2437, 2437, 2440, 2440, 2452, 2452, 2455, 2455, 3361, 3361, 3362, 3362, 3421, 3421, 3422, 3422, 3449, 3449, 3449, 3449, 3473, 3473, 3473, 3473, 3510, 3510, 3510, 3510], "q = (0, 1/2, 1/2)": [88, 88, 103, 103, 111, 111, 114, 114, 125, 125, 131, 131, 133, 133, 137, 137, 144, 144, 151, 151, 170, 170, 188, 188, 191, 191, 205, 205, 207, 207, 217, 217, 221, 221, 237, 237, 258, 258, 258, 258, 267, 267, 278, 278, 286, 286, 302, 302, 318, 318, 361, 361, 372, 372, 373, 373, 464, 464, 469, 469, 479, 479, 494, 494, 525, 525, 553, 553, 730, 730, 730, 730, 743, 743, 743, 743, 821, 821, 822, 822, 834, 834, 836, 836, 890, 890, 906, 906, 938, 938, 941, 941, 1063, 1063, 1065, 1065, 1089, 1089, 1090, 1090, 1096, 1096, 1102, 1102, 1162, 1162, 1165, 1165, 1171, 1171, 1173, 1173, 1203, 1203, 1207, 1207, 1207, 1207, 1208, 1208, 1250, 1250, 1250, 1250, 1276, 1276, 1277, 1277, 1304, 1304, 1316, 1316, 1409, 1409, 1413, 1413, 1600, 1600, 1601, 1601, 1630, 1630, 1630, 1630, 1655, 1655, 1658, 1658, 2244, 2244, 2246, 2246, 2271, 2271, 2274, 2274, 2314, 2314, 2319, 2319, 2398, 2398, 2399, 2399, 2437, 2437, 2440, 2440, 2454, 2454, 2454, 2454, 3361, 3361, 3362, 3362, 3421, 3421, 3422, 3422, 3449, 3449, 3449, 3449, 3473, 3473, 3473, 3473, 3510, 3510, 3510, 3510], "q = (1/2, 0, 1/2)": [95, 95, 105, 105, 106, 106, 118, 118, 122, 122, 128, 128, 140, 140, 147, 147, 151, 151, 155, 155, 168, 168, 174, 174, 184, 184, 205, 205, 207, 207, 218, 218, 220, 220, 234, 234, 251, 251, 265, 265, 270, 270, 273, 273, 292, 292, 303, 303, 321, 321, 358, 358, 371, 371, 374, 374, 462, 462, 471, 471, 480, 480, 492, 492, 525, 525, 553, 553, 730, 730, 731, 731, 743, 743, 744, 744, 821, 821, 822, 822, 834, 834, 838, 838, 890, 890, 907, 907, 937, 937, 940, 940, 1064, 1064, 1067, 1067, 1086, 1086, 1086, 1086, 1098, 1098, 1102, 1102, 1164, 1164, 1167, 1167, 1168, 1168, 1172, 1172, 1204, 1204, 1207, 1207, 1208, 1208, 1210, 1210, 1250, 1250, 1251, 1251, 1276, 1276, 1276, 1276, 1304, 1304, 1317, 1317, 1410, 1410, 1411, 1411, 1600, 1600, 1601, 1601, 1626, 1626, 1630, 1630, 1656, 1656, 1658, 1658, 2246, 2246, 2248, 2248, 2268, 2268, 2275, 2275, 2314, 2314, 2319, 2319, 2399, 2399, 2399, 2399, 2436, 2436, 2440, 2440, 2453, 2453, 2455, 2455, 3361, 3361, 3362, 3362, 3422, 3422, 3423, 3423, 3449, 3449, 3449, 3449, 3473, 3473, 3476, 3476, 3510, 3510, 3510, 3510], "q = (1/2, 1/2, 1/2)": [96, 96, 101, 101, 106, 106, 118, 118, 125, 125, 127, 127, 143, 143, 146, 146, 150, 150, 162, 162, 164, 164, 174, 174, 184, 184, 205, 205, 207, 207, 217, 217, 221, 221, 234, 234, 252, 252, 265, 265, 270, 270, 272, 272, 293, 293, 303, 303, 321, 321, 358, 358, 371, 371, 374, 374, 462, 462, 471, 471, 480, 480, 493, 493, 525, 525, 553, 553, 730, 730, 731, 731, 743, 743, 744, 744, 821, 821, 821, 821, 834, 834, 837, 837, 890, 890, 906, 906, 937, 937, 940, 940, 1064, 1064, 1067, 1067, 1086, 1086, 1086, 1086, 1098, 1098, 1102, 1102, 1164, 1164, 1167, 1167, 1168, 1168, 1172, 1172, 1204, 1204, 1206, 1206, 1208, 1208, 1210, 1210, 1250, 1250, 1251, 1251, 1276, 1276, 1276, 1276, 1304, 1304, 1317, 1317, 1410, 1410, 1411, 1411, 1600, 1600, 1601, 1601, 1627, 1627, 1629, 1629, 1657, 1657, 1658, 1658, 2246, 2246, 2248, 2248, 2268, 2268, 2274, 2274, 2314, 2314, 2318, 2318, 2399, 2399, 2399, 2399, 2436, 2436, 2440, 2440, 2454, 2454, 2454, 2454, 3362, 3362, 3362, 3362, 3422, 3422, 3423, 3423, 3449, 3449, 3449, 3449, 3473, 3473, 3476, 3476, 3510, 3510, 3510, 3510]}, "dispersion_cm-1": {"(ζ, 0, 0)": {"ζ = 0": [0, 0, 0, 40, 46, 52, 77, 87, 89, 104, 110, 112, 113, 129, 131, 144, 145, "…", 3479, 3510, 3511, 3511, 3511], "ζ = 1/4*": [31, 33, 61, 65, 72, 73, 82, 86, 96, 102, 113, 114, 117, 129, 131, "…", 3479, 3510, 3511, 3511, 3511], "ζ = 1/2": [52, 53, 71, 73, 74, 76, 94, 97, 109, 120, 120, 123, 125, 133, 140, "…", 3478, 3479, 3510, 3510, 3511, 3511]}, "(0, ζ, 0)": {"ζ = 0": [0, 0, 0, 40, 46, 52, 77, 87, 87, 104, 110, 111, 114, 129, 131, 144, 145, 153, "…", 3474, 3474, 3476, 3510, 3510, 3511, 3511], "ζ = 1/4*": [12, 16, 30, 35, 41, 59, 74, 78, 89, 102, 107, 113, 116, 127, 134, "…", 3473, 3474, 3475, 3510, 3510, 3511, 3511], "ζ = 1/2": [24, 24, 30, 30, 57, 57, 68, 68, 95, 95, 110, 110, 122, 122, 141, 141, 148, 148, 154, 154, 175, 175, 181, 181, 188, 188, 194, 194, 214, 214, "…", 3450, 3450, 3473, 3473, 3475, 3475, 3509, 3509, 3511, 3511]}, "(0, 0, ζ)": {"ζ = 0": [0, 0, 0, 40, 46, 52, 77, 87, 87, 104, 110, 111, 113, 129, 131, 144, 145, "…", 3474, 3510, 3510, 3511, 3511], "ζ = 1/4*": [46, 50, 66, 76, 87, 95, 97, 100, 111, 113, 121, 125, 133, 138, 139, "…", 3473, 3510, 3510, 3511, 3511], "ζ = 1/2": [86, 86, 104, 104, 108, 108, 115, 115, 124, 124, 131, 131, 135, 135, 141, 141, 144, 144, 150, 150, 172, 172, 187, 187, 191, 191, 205, 205, 206, 206, "…", 3449, 3449, 3449, 3449, 3473, 3473, 3473, 3473, 3510, 3510, 3510, 3510]}}, "density_of_states": {"bin_width_cm-1": 200, "percent_of_modes": [14, 15, 6, 4, 8, 10, 10, 3, 5, 0, 0, 8, 5, 0, 0, 0, 2, 8]}, "mean_frequency_cm-1": 1226, "mean_frequency_by_element_cm-1": {"Li": 335, "B": 642, "N": 591, "H": 1529}, "debye_temperature_of_the_mean_frequency_K": 2353, "widest_gap_cm-1": 894, "branch_groups": [{"branches": 50, "range_cm-1": [0, 338], "kinetic_energy_percent": {"H": 30, "N": 30, "B": 27, "Li": 14}}, {"branches": 6, "range_cm-1": [356, 388], "kinetic_energy_percent": {"H": 66, "Li": 23}}, {"branches": 8, "range_cm-1": [451, 504], "kinetic_energy_percent": {"H": 47, "Li": 40, "N": 12}}, {"branches": 2, "range_cm-1": [524, 528], "kinetic_energy_percent": {"H": 75, "Li": 17}}, {"branches": 2, "range_cm-1": [540, 554], "kinetic_energy_percent": {"H": 83, "Li": 11}}, {"branches": 8, "range_cm-1": [727, 747], "kinetic_energy_percent": {"H": 96}}, {"branches": 8, "range_cm-1": [813, 857], "kinetic_energy_percent": {"H": 56, "B": 24, "N": 20}}, {"branches": 4, "range_cm-1": [880, 908], "kinetic_energy_percent": {"H": 91}}, {"branches": 4, "range_cm-1": [934, 941], "kinetic_energy_percent": {"B": 41, "N": 36, "H": 22}}, {"branches": 4, "range_cm-1": [1051, 1069], "kinetic_energy_percent": {"H": 74, "B": 15, "N": 12}}, {"branches": 8, "range_cm-1": [1080, 1103], "kinetic_energy_percent": {"H": 72, "B": 15, "N": 14}}, {"branches": 8, "range_cm-1": [1156, 1174], "kinetic_energy_percent": {"H": 82, "B": 14}}, {"branches": 8, "range_cm-1": [1199, 1212], "kinetic_energy_percent": {"H": 88, "B": 12}}, {"branches": 4, "range_cm-1": [1249, 1254], "kinetic_energy_percent": {"H": 95}}, {"branches": 4, "range_cm-1": [1273, 1281], "kinetic_energy_percent": {"H": 93}}, {"branches": 4, "range_cm-1": [1303, 1317], "kinetic_energy_percent": {"H": 94}}, {"branches": 4, "range_cm-1": [1403, 1420], "kinetic_energy_percent": {"H": 85, "N": 15}}, {"branches": 4, "range_cm-1": [1596, 1604], "kinetic_energy_percent": {"H": 93}}, {"branches": 4, "range_cm-1": [1625, 1638], "kinetic_energy_percent": {"H": 96}}, {"branches": 4, "range_cm-1": [1654, 1660], "kinetic_energy_percent": {"H": 96}}, {"branches": 8, "range_cm-1": [2243, 2277], "kinetic_energy_percent": {"H": 93}}, {"branches": 4, "range_cm-1": [2313, 2340], "kinetic_energy_percent": {"H": 93}}, {"branches": 4, "range_cm-1": [2397, 2406], "kinetic_energy_percent": {"H": 96}}, {"branches": 8, "range_cm-1": [2432, 2466], "kinetic_energy_percent": {"H": 91}}, {"branches": 4, "range_cm-1": [3360, 3367], "kinetic_energy_percent": {"H": 97}}, {"branches": 4, "range_cm-1": [3421, 3428], "kinetic_energy_percent": {"H": 92}}, {"branches": 4, "range_cm-1": [3448, 3450], "kinetic_energy_percent": {"H": 95}}, {"branches": 4, "range_cm-1": [3472, 3479], "kinetic_energy_percent": {"H": 92}}, {"branches": 4, "range_cm-1": [3509, 3511], "kinetic_energy_percent": {"H": 92}}], "zero_point_energy_meV_per_atom": 228.1, "vibrational_free_energy_meV_per_atom": {"50 K": 228, "100 K": 227, "200 K": 223, "298 K": 215, "600 K": 172, "1000 K": 81}, "vibrational_entropy_J_per_K_mol_atoms": {"50 K": 0.6, "100 K": 2.4, "200 K": 6.1, "298 K": 9.3, "600 K": 17.6, "1000 K": 26.1}, "isochoric_heat_capacity_J_per_K_mol_atoms": {"50 K": 1.4, "100 K": 3.8, "200 K": 6.9, "298 K": 9.2, "600 K": 14.6, "1000 K": 18.7}, "isochoric_specific_heat_at_298_K_J_per_g_K": 2.18, "mean_on_site_force_constant_N_per_m": {"Li": 55, "B": 507, "N": 804, "H": 200}, "rms_displacement_along_one_axis_at_298_K_Å": null, "rms_displacement_along_one_axis_at_0_K_Å": null, "rms_displacement_by_axis_at_298_K_Å": null}, "structure": {"cell": {"a": 6.765, "b": 14.346, "c": 5.021, "beta": 99.48}, "sites": [["Li", "4e", 0.0903, 0.0828, 0.1999], ["B", "4e", 0.0611, 0.587, 0.7746], ["B", "4e", 0.4291, 0.1445, 0.0994], ["N", "4e", 0.0038, 0.6516, 0.9945], ["N", "4e", 0.4554, 0.1237, 0.7967], ["H", "4e", 0.0828, 0.2055, 0.5883], ["H", "4e", 0.0827, 0.0367, 0.821], ["H", "4e", 0.1185, 0.6282, 0.5842], ["H", "4e", 0.129, 0.6834, 0.0942], ["H", "4e", 0.1971, 0.5344, 0.8751], ["H", "4e", 0.2746, 0.1891, 0.0933], ["H", "4e", 0.344, 0.0818, 0.7011], ["H", "4e", 0.4105, 0.5925, 0.7158], ["H", "4e", 0.419, 0.0707, 0.2159], ["H", "4e", 0.4278, 0.6893, 0.2921], ["H", "4e", 0.4528, 0.1842, 0.6884]], "relaxed_in": "r²SCAN+rVV10", "starting_structure": "a calculated one from the Materials Project"}, "ground_state": {"method": "r²SCAN+rVV10", "program": "dft", "energy_above_hull_meV_per_atom": 42, "magnetic_order": "none"}, "notes_on_the_results": {"notes": ["The mode of 24 cm⁻¹ at q = (0, 1/2, 0) is within the calculation's noise of zero, and so might be imaginary.", "The optical frequencies at Γ are without the shift of the longitudinal modes, which takes none above the highest.", "The zone's boundary is listed only where a wave doubles the cell. The softest mode there has 43% of its kinetic energy on N, 31% on B and 17% on H.", "A mode at Γ or on the zone's boundary is too soft, beside the calculation's noise, to be sure of its frequency or that it's real, so the displacements are unsettled and may be far off, and the sums at 50 to 200 K are less sure than the rest."]}, "run_times": {"this_property": ["r²SCAN+rVV10 single point, 433 runs: from 6 s (64 atoms, 32 k-points) to 31 s (128 atoms, 16 k-points) on 16 vCPUs (AMD EPYC), summing to 1.9 h.", "r²SCAN DFPT permittivity and Born charges with their ground state (64 atoms, 20 k-points, further k-points of its own for the field's response): 24 s on 16 vCPUs (AMD EPYC).", "phonopy, phonon spectrum and thermal properties from given force constants (64 atoms): 22 s on 4 vCPUs (AMD EPYC).", "phonopy, phonon density of states from given force constants (64 atoms): 6 s on 4 vCPUs (AMD EPYC).", "phonopy, phonon dispersion from given force constants (64 atoms): 3 s on 4 vCPUs (AMD EPYC).", "Together these used 31 vCPU-hours."]}}